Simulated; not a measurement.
{"formula": "LaHfIr2Zn", "space_group": "I-4m2", "property": "orbital make-up of the electronic states", "method": {"name": "r²SCAN, with Löwdin's projections of the states", "program": "our DFT code", "known_error": "In our tests on 61 crystals, our DFT code and VASP agreed within 0.05 eV on a centre and 1 point on a share nine times in ten, but another choice of orbitals often changes a share by 10 to 60% of itself, and typically moves a centre by 0.1 eV, or by 0.3 for an early metal's d and 0.7 for a metal's p."}, "notes": ["Our DFT code projects the states on free atoms' orbitals, made orthogonal by Löwdin's method, and our own script averages over energy, so counts and shares are approximate.", "A shell's centre is the mean energy of the middle 80% of its filled states, over all its element's atoms, and its marks are the means around their 10% and 90% points. Its count includes its share of the bonds, so a formally empty shell has one too.", "In our tests against measurement (in arXiv:1505.05245 and arXiv:2007.11150), r²SCAN put the d states of Zn and Cd 1.6 to 3.2 eV too high.", "Energies are from the Fermi level, and states are counted down to −12 eV, or −17 for La 5d, Hf 5d and Zn 3d. A shell may have gaps between its marks, so its centre is a mean and needn't be a level. Weight in a distant band can pull a mark far out, and the centre too.", "Densities of states are of both spins, and are converged to about 5%, except beside narrow peaks and in dips. Those at the Fermi level are averaged over about 0.1 eV, so beside a steep edge they take in its tail.", "The rest of the states lies in shells that aren't named, such as most elements' outer s, or in no orbital, as between the atoms. Most metals' empty p shells aren't projected on, so their neighbours' counts and shares take in part of that weight.", "The d shell of La is wide enough to take in part of the neighbours' states, so its weight in the filled states and at the Fermi level can be too high.", "The f shell of La is empty in the free atom, so its count is mixed in from other states, and its weight in the filled states and at the Fermi level depends much on the projection.", "These states are calculated without spin–orbit coupling, which would split Hf 5d and Ir 5d."], "structure": {"cell": {"a": 4.127, "c": 11.935}, "sites": [["La", "2a", 0, 0, 0], ["Hf", "2c", 0, 0.5, 0.25], ["Ir", "4e", 0, 0, 0.3895], ["Zn", "2d", 0, 0.5, 0.75]], "relaxed_in": "r²SCAN", "starting_structure": "a calculated one from the Alexandria database"}, "values": {"filled_shells": {"La 5d": {"electrons_per_atom": 2.1, "centre_eV": -2.88, "lower_mark_eV": -5.3, "upper_mark_eV": -0.4}, "La 4f": {"electrons_per_atom": 0.2, "centre_eV": -2.18, "lower_mark_eV": -4.0, "upper_mark_eV": -0.3}, "Hf 5d": {"electrons_per_atom": 3.0, "centre_eV": -2.74, "lower_mark_eV": -5.2, "upper_mark_eV": -0.4}, "Ir 5d": {"electrons_per_atom": 8.1, "centre_eV": -2.79, "lower_mark_eV": -4.2, "upper_mark_eV": -1.5}, "Zn 3d": {"electrons_per_atom": 9.9, "centre_eV": -7.18, "lower_mark_eV": -7.3, "upper_mark_eV": -6.8}}, "states_at_the_fermi_level_per_eV_per_atom": 0.49, "mean_states_per_eV_per_atom_in_ranges_from_the_fermi_level": {"−1.5 to 0 eV": 0.44, "−0.3 to 0 eV": 0.6, "0 to 0.3 eV": 0.52, "0 to 1.5 eV": 0.72}, "shares_at_the_fermi_level_percent": {"Hf 5d": 28, "La 5d": 23, "Ir 5d": 20, "La 4f": 3, "the rest": 25}, "states_at_the_fermi_level_per_eV_per_atom_of_its_element": {"La 5d": 0.58, "La 4f": 0.074, "Hf 5d": 0.68, "Ir 5d": 0.25, "Zn 3d": 0.012}}, "ground_state": {"method": "r²SCAN", "program": "our DFT code", "energy_above_hull_meV_per_atom": 68, "magnetic_order": "none"}, "notes_on_the_results": {"notes": ["Within 1.5 eV of the Fermi level the density of states, per eV and atom and averaged over about 0.1 eV, is highest (1.00) at +0.65 eV. It stays above half of that from +0.18 to +1.33 eV. Within 1.5 eV of the Fermi level it is lowest (0.30) at −1.30 eV."]}, "run_times": {"this_property": ["Our DFT code, r²SCAN single point with density of states (5 atoms, 9×9×9 k-mesh, 17×17×17 k-mesh for the density of states): 1.9 min on 4 vCPUs (AMD EPYC)."]}}